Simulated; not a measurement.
{"formula": "CoP4O11", "space_group": "P2_1/c", "property": "electric field gradients and quadrupole couplings", "method": {"name": "r²SCAN+U (U = 2.3 eV on Co)", "program": "dft", "known_error": "In our tests on 74 crystals, none a known magnet or with a U, 83 quadrupole couplings lay typically 10% from the measured ones, but small ones can be far off, and in four salts with nearly degenerate d orbitals Fe's Mössbauer splittings were mostly 1.6 to 3 times too large."}, "notes": ["The gradients are for atoms at rest. Vzz is the tensor's principal value of largest size. A coupling is the size of eQVzz/h, for the isotope's tabulated quadrupole moment Q (Stone, IAEA, INDC(NDS)-0833, 2021). A site's number counts its element's sites in the structure's order.", "The gradients are those of the magnetic state, whose order, uneven filling of the orbitals or slight distortion can give a site a gradient or an asymmetry that the structure's symmetry forbids. Where it makes a site's atoms differ, the largest is given. An NQR line leaves out the hyperfine field of that order, which would split it.", "The remaining notes are on the crystal's structure and ground state.", "A crystal with this formula and space group has been made, but this one began from another, predicted structure, and needn't have the same arrangement of atoms.", "In our tests on oxides, the gap in r²SCAN with a U missed measured ones by 0.5 eV on average, and was about as often too wide as too narrow.", "r²SCAN+U can choose the wrong magnetic order, or give one to a crystal that really has none."], "caution": "The crystal's structure or ground state is in some doubt; see the notes after the results.", "values": {"sites": {"Co": {"Vzz_1e21_V_per_m2": 8.29, "asymmetry": 0.48, "Vzz_axis": "at 56° to its shortest bond (to O)", "isotope": "59Co", "quadrupole_coupling_size_MHz": 84.2, "highest_NQR_line_MHz": 17.6}, "P1": {"Vzz_1e21_V_per_m2": -9.74, "asymmetry": 0.4}, "P2": {"Vzz_1e21_V_per_m2": -9.38, "asymmetry": 0.53}, "P3": {"Vzz_1e21_V_per_m2": -6.55, "asymmetry": 0.29}, "P4": {"Vzz_1e21_V_per_m2": -5.56, "asymmetry": 0.4}, "O1": {"Vzz_1e21_V_per_m2": 9.5, "asymmetry": 0.02, "isotope": "17O", "quadrupole_coupling_size_MHz": 5.88, "highest_NQR_line_MHz": 1.76}, "O2": {"Vzz_1e21_V_per_m2": 9.38, "asymmetry": 0.08, "isotope": "17O", "quadrupole_coupling_size_MHz": 5.81, "highest_NQR_line_MHz": 1.74}, "O3": {"Vzz_1e21_V_per_m2": 14.3, "asymmetry": 0.28, "isotope": "17O", "quadrupole_coupling_size_MHz": 8.87, "highest_NQR_line_MHz": 2.62}, "O4": {"Vzz_1e21_V_per_m2": 9.07, "asymmetry": 0.24, "isotope": "17O", "quadrupole_coupling_size_MHz": 5.61, "highest_NQR_line_MHz": 1.66}, "O5": {"Vzz_1e21_V_per_m2": 13.7, "asymmetry": 0.39, "isotope": "17O", "quadrupole_coupling_size_MHz": 8.45, "highest_NQR_line_MHz": 2.47}, "O6": {"Vzz_1e21_V_per_m2": 8.93, "asymmetry": 0.12, "isotope": "17O", "quadrupole_coupling_size_MHz": 5.53, "highest_NQR_line_MHz": 1.65}, "O7": {"Vzz_1e21_V_per_m2": 8.86, "asymmetry": 0.21, "isotope": "17O", "quadrupole_coupling_size_MHz": 5.48, "highest_NQR_line_MHz": 1.63}, "O8": {"Vzz_1e21_V_per_m2": 8.56, "asymmetry": 0.18, "isotope": "17O", "quadrupole_coupling_size_MHz": 5.3, "highest_NQR_line_MHz": 1.58}, "O9": {"Vzz_1e21_V_per_m2": 13.0, "asymmetry": 0.47, "isotope": "17O", "quadrupole_coupling_size_MHz": 8.07, "highest_NQR_line_MHz": 2.33}, "O10": {"Vzz_1e21_V_per_m2": 13.3, "asymmetry": 0.42, "isotope": "17O", "quadrupole_coupling_size_MHz": 8.2, "highest_NQR_line_MHz": 2.38}, "O11": {"Vzz_1e21_V_per_m2": 14.2, "asymmetry": 0.38, "isotope": "17O", "quadrupole_coupling_size_MHz": 8.78, "highest_NQR_line_MHz": 2.56}}}, "structure": {"cell": {"a": 8.134, "b": 12.372, "c": 11.05, "beta": 130.53}, "sites": [["Co", "4e", 0.0101, 0.0334, 0.2375], ["P", "4e", 0.0004, 0.211, 0.6031], ["P", "4e", 0.3386, 0.503, 0.6559], ["P", "4e", 0.352, 0.1495, 0.598], ["P", "4e", 0.3512, 0.6674, 0.2347], ["O", "4e", -0.0001, 0.1014, 0.6542], ["O", "4e", 0.0409, 0.1916, 0.1945], ["O", "4e", 0.1653, 0.2159, 0.5668], ["O", "4e", 0.2051, 0.532, 0.6978], ["O", "4e", 0.2252, 0.7338, 0.0768], ["O", "4e", 0.2203, 0.6022, 0.2532], ["O", "4e", 0.2534, 0.0132, 0.992], ["O", "4e", 0.2929, 0.0774, 0.4709], ["O", "4e", 0.468, 0.093, 0.7628], ["O", "4e", 0.4787, 0.1035, 0.2609], ["O", "4e", 0.4854, 0.742, 0.868]], "relaxed_in": "r²SCAN+U (U = 2.3 eV on Co)", "starting_structure": "a calculated one from the Alexandria database"}, "ground_state": {"method": "r²SCAN+U", "program": "dft", "energy_above_hull_meV_per_atom": 0, "magnetic_order": "antiferromagnetic", "kind_of_order_is_decided_in_this_method": false}, "notes_on_the_results": {"notes": ["By Löwdin's projections, Co's d orbitals hold 7.16 electrons, and dxy + dx²−y² − (dxz + dyz)/2 − dz² is +0.31, with z along the axis of Vzz. These counts move charge from anions to cations, so they compare only between sites with like neighbours, and to about 0.03 electron. A positive imbalance makes Vzz more positive, but uneven p orbitals, which aren't counted, often outweigh it.", "The remaining notes are on the crystal's structure and ground state.", "The magnetic order is undecided, since the lowest states are too close to rank with confidence.", "The electrons with a U may settle in several states, and this is the lowest that a search found in this cell."]}, "run_times": {"this_property": ["r²SCAN+U single point with electric field gradients (64 atoms, 63 k-points, spin-polarised): 4.2 min on 16 vCPUs (Intel Xeon).", "r²SCAN+U single point (64 atoms, 63 k-points, spin-polarised): 8.1 min on 16 vCPUs (Intel Xeon).", "Together these used 3.3 vCPU-hours."]}}